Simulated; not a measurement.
{"formula": "CoInTiS3", "space_group": "P2_1/m", "property": "lattice thermal conductivity", "of": {"temperature_K": 300}, "method": {"name": "the phonons' Boltzmann equation with three-phonon, four-phonon and isotope scattering but none by spins, and wave-like tunnelling between branches, on forces from r²SCAN+rVV10", "program": "The DFT code, phono3py 4.13 and FourPhonon 1.3, with our own scripts for the force constants", "known_error": "In our test of r²SCAN near 300 K on 7 crystals with such strongly damped phonons, it was typically a factor of 1.4 from the measured value, and mostly too low. None of those was a metal or a magnet, or held hydrogen."}, "notes": ["The crystal is taken as perfectly ordered, and any mixing of its elements on one kind of site, as in a solid solution, would usually lower the conductivity, and greatly if their masses differ widely.", "The conductivity is a mean over directions, for the perfect lattice as it is at 0 K, whether or not that survives to this temperature.", "The force constants were fitted to the forces in 118 randomly displaced supercells, with Born charges found by perturbation theory with PBEsol+U, on the crystal as relaxed in that, with a U of 3.32 eV on Co.", "The forces are those of the antiferromagnetic state that was calculated, at 0 K. Heat that the spins carry is left out, and so is their scattering of phonons. That scattering would lower the lattice's part, above all where the spins are disordered. In our test at 300 K, MnF₂, MnO and MnTe, and NiO and Fe₂O₃ with a U, came out at 0.7 to 1.4 times their measured conductivities, but Cr₂O₃ at 3.4 times.", "The strongest bonds set the cubic forces' share, which says little of a loosely held atom.", "The carriers' medians are weighted by the heat that each mode carries, and that of the free path needn't be the product of the other two. These medians follow whichever modes still carry the heat, so more scattering can raise them.", "The carriers' speed along a direction is only its part that way, and the figures that name no direction are of the mean.", "Branches are counted from the lowest at each wavevector.", "The phonons' mesh has 833 wavevectors, and a listed mode's share of the heat is that of all its equivalent wavevectors together. The modes nearest Γ also stand for the longer waves that the mesh misses, so their shares, and those of the lowest frequencies, depend on the mesh. The four-phonon rates are sampled at random, so the lifetime and share of a mode that is scattered mostly that way can be far off.", "Tunnelling between branches is in the conductivity, and is left out of the shares of the heat and of the medians.", "The heat capacity and the diffusivity too are the vibrations' alone.", "Wavevectors q are in the reciprocal axes of the conventional cell.", "The remaining notes are on the crystal's structure and ground state.", "A non-collinear magnetic order, of which none was calculated, may be lower.", "r²SCAN's large moments can open a gap in a chalcogenide or pnictide of Fe, Co or Ni that is really a metal, as FeSe is, though a real gap may also be over twice as wide.", "r²SCAN+rVV10 can choose the wrong magnetic order, or give one to a crystal that really has none.", "r²SCAN puts the magnetic metals Cr, Fe and Co too low in energy beside many of their compounds, so this crystal's energy above the hull may be too high."], "caution": "Some of these results are doubtful; see the notes after them.", "values": {"conductivity_W_per_m_K": 1.4, "conductivity_by_axis_W_per_m_K": {"a": 0.6, "b": 2.7, "c": 0.73}, "principal_conductivities_W_per_m_K": [0.48, 1.1, 2.7], "isotopically_pure_conductivity_W_per_m_K": 1.4, "conductivity_in_100_nm_grains_W_per_m_K": 1.2, "conductivity_by_axis_within_one_100_nm_grain_W_per_m_K": {"a": 0.44, "b": 2.5, "c": 0.59}, "frequency_below_which_heat_is_carried_in_100_nm_grains_cm-1": {"50%": 90, "90%": 248}, "percent_of_heat_by_the_lowest_three_branches_in_100_nm_grains": 26, "lattice_thermal_diffusivity_mm2_per_s": 0.75, "isochoric_heat_capacity_MJ_per_m3_K": 1.91, "heat_carriers": {"median_free_path_nm": 4.1, "median_speed_km_per_s": 1.8, "median_lifetime_ps": 2.2, "percent_of_heat_capacity_that_carries_half_the_heat": 4.8}, "heat_carriers_along_the_best_direction": {"median_speed_km_per_s": 1.6, "median_lifetime_ps": 1.9, "percent_of_heat_capacity_that_carries_half_the_heat": 5.5}, "heat_carriers_along_the_worst_direction": {"median_speed_km_per_s": 1.6, "median_lifetime_ps": 26, "percent_of_heat_capacity_that_carries_half_the_heat": 0.06}, "frequency_below_which_heat_is_carried_cm-1": {"50%": 76, "90%": 226}, "percent_of_heat_by_frequency_cm-1": {"0 to 50": 38, "50 to 100": 23, "100 to 150": 19, "150 to 200": 9, "200 to 250": 3, "250 to 300": 5, "over 300": 3}, "percent_of_heat_by_branch": {"1": 12, "2": 13, "3": 10, "4": 4, "5": 3, "6": 3, "7 to 36": 55}, "modes_that_carry_the_most_heat": [{"branch": 2, "at": "q = (1/7, 0, 0)", "equivalent_wavevectors": 2, "frequency_cm-1": 15, "speed_km_per_s": 2.1, "lifetime_ps": 57, "percent_of_heat": 1.7}, {"branch": 2, "at": "q = (0, 1/17, 0)", "equivalent_wavevectors": 2, "frequency_cm-1": 14, "speed_km_per_s": 2.4, "lifetime_ps": 44, "percent_of_heat": 1.6}, {"branch": 3, "at": "q = (1/7, 0, −1/7)", "equivalent_wavevectors": 2, "frequency_cm-1": 21, "speed_km_per_s": 2.9, "lifetime_ps": 28, "percent_of_heat": 1.6}, {"branch": 2, "at": "q = (0, 0, 1/7)", "equivalent_wavevectors": 2, "frequency_cm-1": 14, "speed_km_per_s": 2.4, "lifetime_ps": 49, "percent_of_heat": 1.5}, {"branch": 1, "at": "q = (0, 0, 1/7)", "equivalent_wavevectors": 2, "frequency_cm-1": 11, "speed_km_per_s": 2.0, "lifetime_ps": 67, "percent_of_heat": 1.4}, {"branch": 1, "at": "q = (0, 1/17, 0)", "equivalent_wavevectors": 2, "frequency_cm-1": 11, "speed_km_per_s": 2.0, "lifetime_ps": 55, "percent_of_heat": 1.3}, {"branch": 2, "at": "q = (1/7, 1/17, −1/7)", "equivalent_wavevectors": 4, "frequency_cm-1": 21, "speed_km_per_s": 2.2, "lifetime_ps": 22, "percent_of_heat": 1.2}, {"branch": 1, "at": "q = (1/7, 1/17, 0)", "equivalent_wavevectors": 4, "frequency_cm-1": 19, "speed_km_per_s": 1.9, "lifetime_ps": 27, "percent_of_heat": 1.1}], "heat_capacity_weighted_anharmonic_linewidth_percent_of_frequency": 4.4, "that_linewidth_without_four_phonon_scattering_percent": 2.5, "cubic_forces_at_classical_thermal_displacements_percent_of_harmonic": 21, "four_phonon_percent_of_heat_carrying_phonons_scattering": 22, "tunnelling_percent_of_conductivity": 10}, "structure": {"cell": {"a": 7.61, "b": 3.477, "c": 9.832, "beta": 114.21}, "sites": [["Co", "2e", 0.0619, 0.25, 0.1167], ["In", "2e", 0.3198, 0.25, 0.7869], ["Ti", "2e", 0.7113, 0.25, 0.6627], ["S", "2e", 0.0741, 0.25, 0.347], ["S", "2e", 0.5469, 0.25, 0.3822], ["S", "2e", 0.7667, 0.25, 0.9191]], "relaxed_in": "r²SCAN+rVV10", "starting_structure": "a calculated one from the Alexandria database"}, "ground_state": {"method": "r²SCAN+rVV10", "program": "dft", "energy_above_hull_meV_per_atom": 87, "magnetic_order": "antiferromagnetic"}, "notes_on_the_results": {"notes": ["The direction of the lowest principal value lies 26° from a.", "The conductivity would be 39% higher without four-phonon scattering, and 2% lower in the relaxation-time approximation.", "Our own correction for the longest sound waves, which phono3py's mesh samples poorly, gives 8% of the conductivity.", "The grains' walls are taken to scatter every phonon. The conductivity in grains includes 0.15 W/(m K) of tunnelling, which was calculated again with the walls' scattering added to the modes' widths. The values by axis within one grain include tunnelling.", "Tunnelling isn't calculated again for the mean values without four-phonon scattering and with one isotope of each element, but is held at 0.15 W/(m K).", "By the fitted force constants, the lowest optical mode at Γ is 32 cm⁻¹, moving the atoms mostly along b, with 99% of its kinetic energy on In; and the lowest mode of the waves that double the cell, at q = (1/2, 0, 1/2), is 26 cm⁻¹, moving the atoms mostly along b, with 65% of its kinetic energy on In, 17% on S and 10% on Co. Under 40 cm⁻¹ the fit can be off by tens of cm⁻¹, and can hide a weak instability. A mode can be low because its atoms are heavy, so these shares needn't show which atom is held most loosely.", "At 300 K its phonons are strongly damped. Heat then also shifts their frequencies, which is left out, and can change the value by a third or more.", "A separate calculation of its harmonic spectrum, by frozen waves, found no imaginary mode at its own wavevectors.", "The remaining notes are on the crystal's structure and ground state.", "The crystal's relaxation moved far from the starting structure."]}, "run_times": {"this_property": ["Drawing of randomly displaced supercells: 1 s on 4 vCPUs (Intel Xeon).", "r²SCAN+rVV10 single point, 122 runs (spin-polarised): from 13 s (36 atoms, 10 k-points) to 97 s (60 atoms, 10 k-points) on 16 vCPUs, summing to 68 min.", "PBEsol+U single point, 4 runs (12 atoms, spin-polarised): from 13 s (24 k-points, light settings) to 20 s (48 k-points) on 4 vCPUs (AMD EPYC), summing to 66 s.", "PBEsol+U single point (12 atoms, 192 k-points, spin-polarised): 14 s on 16 vCPUs (AMD EPYC).", "PBEsol+U search for the lowest filling of the orbitals, 2 runs (12 atoms, 15 k-points, spin-polarised, light settings): 12 to 25 s each on 4 vCPUs (AMD EPYC).", "PBEsol+U relaxation, 2 runs (12 atoms, spin-polarised): 25 s (72 k-points, 8 steps) and 25 s (160 k-points, 2 steps) on 16 vCPUs (AMD EPYC).", "PBEsol+U single point with band energies, 3 runs (12 atoms, 160 k-points, spin-polarised): from 12 s (bands at 11 k-points) to 25 s (bands at 43 k-points) on 16 vCPUs (AMD EPYC), summing to 57 s.", "PBEsol+U DFPT permittivity and Born charges with their ground state (12 atoms, 160 k-points, 390-point k-mesh for the density and further k-points of its own for the field's response, spin-polarised): 6.0 min on 16 vCPUs (AMD EPYC).", "phono3py and FourPhonon, phonon Boltzmann transport with three-phonon scattering and randomly sampled four-phonon processes, after a fit of force constants to given forces (12 atoms, 833 three-phonon q-points): 7.5 min on 16 vCPUs (Intel Xeon).", "Together these used 22 vCPU-hours."]}}